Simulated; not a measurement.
{"formula": "Mo2Rh2Pt5", "space_group": "C2/m", "property": "relaxed structure and formation energy", "method": {"name": "r²SCAN", "program": "dft", "known_error": "On alloys and other crystals with few anions or none in our tests, it missed measured formation enthalpies by 0.05 eV per atom and volumes by 1.5% on average. Its competing phases and elements may have used any of our builds. Put on one zero, their energies agreed within 0.13 meV per atom in nine of ten, but about one magnetic run in fifty ended in another state."}, "notes": ["A learned potential took the relaxation's first steps, and DFT finished it. No distortion of lower symmetry was looked for, except any that an order of spins or orbitals brings, so the crystal may be unstable against one.", "The values with spin–orbit coupling rest on a further run, with no atom moved. All the others leave it out.", "The hull is built from a list of measured and predicted phases of these elements, in the same method. Most of those were relaxed by a learned potential and then loosely by DFT, which in a few left the potential's cell as it was.", "In our tests the cohesive energies of 22 transition metals missed by 0.4 eV per atom on average, and a compound carries its elements' errors in proportion.", "The states at the Fermi level are averaged over about 0.1 eV.", "A label such as Pt1 counts that element's sites, in the structure's order.", "The formation energy is relative to bcc Mo, fcc Rh and fcc Pt.", "Our list of phases has no other structure of this formula, so none was compared."], "structure": {"cell": {"a": 8.741, "b": 3.906, "c": 8.253, "beta": 108.44}, "sites": [["Mo", "4i", 0.0013, 0, 0.666], ["Rh", "4i", 0.3342, 0, 0.7764], ["Pt", "2a", 0, 0, 0], ["Pt", "4i", 0.336, 0, 0.4431], ["Pt", "4i", 0.3398, 0, 0.1164]], "relaxed_in": "r²SCAN", "before_relaxation": {"source": "a calculated one from the Alexandria database", "space_group": "C2/m", "cell": {"a": 8.814, "b": 3.933, "c": 8.326, "beta": 108.41}, "sites": [["Mo", "4i", 0.0011, 0, 0.6669], ["Rh", "4i", 0.334, 0, 0.7757], ["Pt", "2a", 0, 0, 0], ["Pt", "4i", 0.3365, 0, 0.4434], ["Pt", "4i", 0.3398, 0, 0.1164]]}}, "values": {"formation_energy_eV_per_atom": -0.277, "energy_above_hull_meV_per_atom": 21, "cohesive_energy_eV_per_atom": 5.89, "band_gap_eV": 0.0, "states_at_fermi_level_per_eV_per_atom": 0.84, "unenhanced_sommerfeld_coefficient_mJ_per_K2_per_mol_of_atoms": 1.97, "density_g_per_cm3": 17.06, "volume_Å3_per_atom": 14.85, "magnetic_order": "none", "formation_energy_with_spin_orbit_eV_per_atom": -0.269, "band_gap_with_spin_orbit_eV": 0.0, "states_at_fermi_level_with_spin_orbit_per_eV_per_atom": 0.86, "dimensions_of_bonding": 3, "is_polar": false, "nearest_neighbours_Å": {"Rh–Pt": 2.7, "Pt–Pt": 2.71, "Mo–Pt": 2.72}, "neighbours": {"Mo": "8 Pt at 2.72 to 2.80 Å, 1 Mo at 2.73 Å and 3 Rh at 2.76 Å [cuboctahedron]", "Rh": "9 Pt (1 at 2.70, 5 at 2.76 and 3 at 2.79 Å) and 3 Mo at 2.76 Å [cuboctahedron]", "Pt1": "6 Pt (4 at 2.75 and 2 at 2.82 Å), 2 Mo at 2.76 Å and 4 Rh at 2.76 Å [cuboctahedron]", "Pt2": "4 Pt (1 at 2.71, 1 at 2.72 and 2 at 2.80 Å), 5 Mo (2 at 2.73, 2 at 2.76 and 1 at 2.80 Å) and 3 Rh at 2.76 Å [cuboctahedron]", "Pt3": "4 Rh (1 at 2.70 and 3 at 2.79 Å), 6 Pt at 2.71 to 2.84 Å and 2 Mo at 2.72 Å [cuboctahedron]"}, "shortest_distances_of_other_pairs_Å": {"Rh–Rh": 3.91}, "lowest_mixture_of_other_formulas": [{"formula": "Mo2Rh5Pt5", "space_group": "C2/m", "share_of_atoms": 0.444, "formation_energy_eV_per_atom": -0.249, "structure_is_from": "Alexandria"}, {"formula": "MoPt2", "space_group": "Immm", "share_of_atoms": 0.389, "formation_energy_eV_per_atom": -0.387, "structure_is_from": "the Materials Project"}, {"formula": "MoRh2Pt6", "space_group": "P4_2/mnm", "share_of_atoms": 0.167, "formation_energy_eV_per_atom": -0.221, "structure_is_by_analogy": true}], "energy_above_that_mixture_meV_per_atom": 21}, "notes_on_the_results": {"notes": ["No lower state came from starting with parallel or opposed spins."]}, "run_times": {"relaxation_and_ground_state": ["The learned potential PET-MAD, first guess at the structure, which DFT may not use (9 atoms): 11 s on 4 vCPUs (AMD EPYC).", "r²SCAN single point, 8 runs (9 atoms): from 13 s (72 k-points, spin-polarised) to 35 s (240 k-points, spin-polarised, light settings) on 4 vCPUs (AMD EPYC), summing to 2.8 min.", "r²SCAN single point, 4 runs: from 13 s to 19 s (both of those: 18 atoms, 120 k-points, spin-polarised, light settings) on 16 vCPUs, summing to 62 s.", "r²SCAN relaxation, 2 runs (9 atoms): 12 s (288 k-points, 6 steps) and 17 s (675 k-points, 4 steps) on 16 vCPUs (AMD EPYC).", "r²SCAN single point with band energies (9 atoms, 320 k-points, bands at 432 k-points): 17 s on 16 vCPUs (AMD EPYC).", "r²SCAN single point with density of states (9 atoms, 144 k-points, 1,152-point k-mesh for the density of states): 12 s on 16 vCPUs (AMD EPYC).", "r²SCAN+SOC single point with density of states (9 atoms, 144 k-points, 1,152-point k-mesh for the density of states): 40 s on 16 vCPUs (AMD EPYC).", "Together these used 54 vCPU-minutes."]}}